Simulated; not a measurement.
{"formula": "C18H16ClN3O2", "space_group": "P-1", "property": "effective masses", "method": {"name": "r²SCAN+rVV10 without spin–orbit coupling or phonons, as the bare bands' conductivity masses, averaged over each edge's carriers at 300 K", "program": "The DFT code and BoltzTraP2 26.3.1"}, "notes": ["A carrier's mass is the harmonic mean over directions.", "The distance to the next band is the least at one k-point, among the states within 0.1 eV of the edge.", "A density-of-states mass gives the effective density of states at 300 K, and can lie under the conductivity mass where a band isn't parabolic.", "Values are capped at 50 mₑ. A heavier mass is only rough, and the interpolation's noise can make it far too light.", "Coordinates of k are in the reciprocal axes of the conventional cell.", "The remaining notes are on the crystal's structure and ground state.", "In a crystal of molecules, the gap in r²SCAN+rVV10 was typically 35 to 45% narrower than by G₀W₀ in our tests."], "values": {"electron_mass_mₑ": 9.9, "electron_masses_by_direction_mₑ": {"along c": 4.8, "at 14° from b": 17, "at 7° from the normal to the bc plane": 29}, "electron_density_of_states_mass_mₑ": 8.0, "effective_density_of_conduction_states_at_300_K_per_cm3": 5.7e+20, "conduction_bottom_at": "near k = (0.23, 0.46, 0.58)", "distance_to_the_next_conduction_band_eV": 0.05, "hole_mass_mₑ": 6.3, "hole_masses_by_direction_mₑ": {"at 5° from c": 2.5, "at 6° from a": 13, "at 4° from the normal to the ac plane": "over 50"}, "hole_density_of_states_mass_mₑ": 6.2, "effective_density_of_valence_states_at_300_K_per_cm3": 3.8e+20, "valence_top_at": "zone-boundary point k = (0.5, 0.5, 0)", "distance_to_the_next_valence_band_eV": 0.32}, "structure": {"cell": {"a": 7.624, "b": 9.866, "c": 10.851, "alpha": 78.77, "beta": 90.04, "gamma": 78.14}, "sites": [["C", "2i", 0.0095, 0.1872, 0.3752], ["C", "2i", 0.0141, 0.7692, 0.8513], ["C", "2i", 0.0647, 0.729, 0.7387], ["C", "2i", 0.1137, 0.1066, 0.1483], ["C", "2i", 0.1333, 0.062, 0.3757], ["C", "2i", 0.1764, 0.0664, 0.031], ["C", "2i", 0.1854, 0.0223, 0.2632], ["C", "2i", 0.1898, 0.1594, 0.7021], ["C", "2i", 0.2669, 0.4662, 0.0803], ["C", "2i", 0.2924, 0.9418, 0.0139], ["C", "2i", 0.3122, 0.959, 0.8856], ["C", "2i", 0.3459, 0.2279, 0.6635], ["C", "2i", 0.3777, 0.3518, 0.1786], ["C", "2i", 0.3785, 0.6403, 0.3959], ["C", "2i", 0.4035, 0.3124, 0.7373], ["C", "2i", 0.417, 0.8646, 0.8116], ["C", "2i", 0.4235, 0.7208, 0.4779], ["C", "2i", 0.4359, 0.2114, 0.5541], ["H", "2i", 0.029, 0.7804, 0.5371], ["H", "2i", 0.0718, 0.7049, 0.9401], ["H", "2i", 0.0651, 0.2386, 0.6943], ["H", "2i", 0.162, 0.6314, 0.7396], ["H", "2i", 0.1915, -0.0047, 0.4638], ["H", "2i", 0.1771, 0.0834, 0.6442], ["H", "2i", 0.1766, 0.5393, 0.1273], ["H", "2i", 0.1863, 0.4217, 0.0217], ["H", "2i", 0.2853, 0.9264, 0.2645], ["H", "2i", 0.2951, 0.2944, 0.2422], ["H", "2i", 0.3388, 0.3276, 0.8243], ["H", "2i", 0.3521, 0.8496, 0.0829], ["H", "2i", 0.351, 0.5265, 0.0205], ["H", "2i", 0.3526, 0.7316, 0.5629], ["H", "2i", 0.3982, 0.1464, 0.493], ["H", "2i", 0.4642, 0.3947, 0.2341], ["O", "2i", 0.4204, 0.889, 0.6973], ["O", "2i", 0.4903, 0.2521, 0.114], ["N", "2i", 0.127, 0.1543, 0.9196], ["N", "2i", 0.2087, 0.0874, 0.8331], ["N", "2i", 0.4596, 0.623, 0.2913], ["Cl", "2i", 0.2006, 0.5532, 0.4308]], "relaxed_in": "r²SCAN+rVV10", "starting_structure": "a measured one from the Crystallography Open Database"}, "ground_state": {"method": "r²SCAN+rVV10", "program": "dft", "energy_above_hull_meV_per_atom": 250, "magnetic_order": "none"}, "notes_on_the_results": {"notes": ["Holes, whose edge lies at the zone-boundary point k = (0.5, 0.5, 0): 2.55 mₑ at 5° from c, 13.3 at 6° from a and 200 at 4° from the normal to the ac plane, with a harmonic mean of 6.35. Their density-of-states mass, with all bands and valleys, is 6.17 mₑ. At the edge's own wavevector, the next band lies 0.41 eV lower. Among the states within 0.1 eV of the edge, that vertical distance falls to about 0.32 eV.", "The remaining notes are on the crystal's structure and ground state.", "Its volume ends 7% smaller than in the measured structure from which it began. The calculation leaves out thermal and zero-point expansion."], "on_the_method": {"known_error": "We have no test on crystals of molecules or on bands as narrow as its electrons' and holes', whose masses depend strongly on the functional, and whose real carriers often hop as small polarons."}}, "run_times": {"this_property": ["r²SCAN+rVV10 single point with band energies, 6 runs (80 atoms, 12 k-points): from 15 s (bands at 1 k-point) to 2.6 min (bands at 320 k-points) on 16 vCPUs (Intel Xeon), summing to 7.8 min.", "BoltzTraP2, band interpolation and Boltzmann transport (80 atoms, 6 bands, 340 irreducible k-points): 5 s on 4 vCPUs (Intel Xeon).", "Together these used 2.1 vCPU-hours."]}}